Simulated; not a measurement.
{"formula": "Sc3Pd2Au3", "space_group": "P-62m", "property": "orbital make-up of the electronic states", "method": {"name": "r²SCAN, with Löwdin's projections of the states", "program": "our DFT code", "known_error": "In our tests on 61 crystals, our DFT code and VASP agreed within 0.05 eV on a centre and 1 point on a share nine times in ten, but another choice of orbitals often changes a share by 10 to 60% of itself, and typically moves a centre by 0.1 eV, or by 0.3 for an early metal's d and 0.7 for a metal's p."}, "notes": ["Our DFT code projects the states on free atoms' orbitals, made orthogonal by Löwdin's method, and our own script averages over energy, so counts and shares are approximate.", "A shell's centre is the mean energy of the middle 80% of its filled states, over all its element's atoms, and its marks are the means around their 10% and 90% points. Its count includes its share of the bonds, so a formally empty shell has one too.", "Energies are from the Fermi level, and states are counted down to −12 eV, or −17 for Sc 3d. A shell may have gaps between its marks, so its centre is a mean and needn't be a level. Weight in a distant band can pull a mark far out, and the centre too.", "Densities of states are of both spins, and are converged to about 5%, except beside narrow peaks and in dips. Those at the Fermi level are averaged over about 0.1 eV, so beside a steep edge they take in its tail.", "The rest of the states lies in shells that aren't named, such as most elements' outer s, or in no orbital, as between the atoms. Most metals' empty p shells aren't projected on, so their neighbours' counts and shares take in part of that weight.", "The d shell of Sc is wide enough to take in part of the neighbours' states, so its weight in the filled states and at the Fermi level can be too high.", "These states are calculated without spin–orbit coupling, which would split Au 5d."], "values": {"filled_shells": {"Sc 3d": {"electrons_per_atom": 1.8, "centre_eV": -2.58, "lower_mark_eV": -5.5, "upper_mark_eV": -0.2}, "Pd 4d": {"electrons_per_atom": 9.3, "centre_eV": -3.7, "lower_mark_eV": -5.2, "upper_mark_eV": -2.6}, "Au 5d": {"electrons_per_atom": 9.6, "centre_eV": -4.82, "lower_mark_eV": -6.0, "upper_mark_eV": -3.1}}, "states_at_the_fermi_level_per_eV_per_atom": 0.68, "mean_states_per_eV_per_atom_in_ranges_from_the_fermi_level": {"−1.5 to 0 eV": 0.39, "−0.3 to 0 eV": 0.59, "0 to 0.3 eV": 0.46, "0 to 1.5 eV": 0.8}, "shares_at_the_fermi_level_percent": {"Sc 3d": 58, "Au 5d": 4, "Pd 4d": 4, "the rest": 33}, "states_at_the_fermi_level_per_eV_per_atom_of_its_element": {"Sc 3d": 1.06, "Pd 4d": 0.11, "Au 5d": 0.077}}, "structure": {"cell": {"a": 7.169, "c": 3.297}, "sites": [["Sc", "3f", 0.4012, 0, 0], ["Pd", "2d", "1/3", "2/3", 0.5], ["Au", "3g", 0.7676, 0, 0.5]], "relaxed_in": "r²SCAN", "starting_structure": "a calculated one from the Alexandria database"}, "ground_state": {"method": "r²SCAN", "program": "our DFT code", "energy_above_hull_meV_per_atom": 39, "magnetic_order": "none"}, "notes_on_the_results": {"notes": ["Within 1.5 eV of the Fermi level the density of states, per eV and atom and averaged over about 0.1 eV, is highest (1.43) at +1.40 eV. Within 1.5 eV of the Fermi level it is lowest (0.27) at −1.45 eV."]}, "run_times": {"this_property": ["Our DFT code, r²SCAN single point with density of states (8 atoms, 396 k-points, 2,420-point k-mesh for the density of states): 74 s on 4 vCPUs (AMD EPYC)."]}}